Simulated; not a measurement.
{"formula": "Ba2MnO3F", "space_group": "P4/nmm", "property": "magnetic moments under pressure", "method": {"name": "r²SCAN+U (U = 1.7 eV on Mn), from cells of slightly less and more volume with the shape and atoms relaxed, at 0 K", "program": "dft", "known_error": "In our tests of r²SCAN on three strongly magnetic metals, the net moment's fall with pressure was within 12% of the measured one in two of them, but three times too small in YFe₂, and in 29 crystals whose d ln m/d ln V was 1 or more, another meta-GGA found no magnetic order in half, and typically differed by a factor of two in the rest."}, "notes": ["The remaining notes are on the crystal's structure and ground state.", "r²SCAN+U can choose the wrong magnetic order, or give one to a crystal that really has none."], "caution": "The crystal's structure or ground state is in some doubt; see the notes after the results.", "structure": {"origin_choice": 2, "cell": {"a": 3.929, "c": 14.29}, "sites": [["Ba", "2c", 0.25, 0.25, 0.1013], ["Ba", "2c", 0.25, 0.25, 0.3777], ["Mn", "2c", 0.25, 0.25, 0.77], ["O", "2c", 0.25, 0.25, 0.9109], ["O", "4f", 0.75, 0.25, 0.2507], ["F", "2c", 0.25, 0.25, 0.5705]], "relaxed_in": "r²SCAN+U (U = 1.7 eV on Mn)", "starting_structure": "a calculated one from the Open Quantum Materials Database"}, "values": {"log_moment_slope_with_log_volume": 0.24, "hydrostatic_bulk_modulus_GPa": 93.6}, "ground_state": {"method": "r²SCAN+U", "program": "dft", "energy_above_hull_meV_per_atom": 22, "magnetic_order": "ferromagnetic", "kind_of_order_is_decided_in_this_method": false}, "notes_on_the_results": {"notes": ["With 2% less and more volume (steps of 0.02 in ln V), and the shape and atoms relaxed, in the same magnetic order, the pressure changes by +1.98 and −1.77 GPa, which is a bulk modulus of 93.6 GPa. Each 1% of volume changes a by 0.30% and c by 0.40%.", "The integral of the spin density's size, which is 0.61 μB per atom, changes by −0.47% when squeezed and by +0.48% when stretched, so d ln m/d ln V is 0.24. The net moment doesn't change.", "The remaining notes are on the crystal's structure and ground state.", "The magnetic order is undecided, since the lowest states are too close to rank with confidence.", "The Mn ions lie on a symmetry axis and, by a rough count from the net moment, may have their d level partly filled, and no run started from a Jahn–Teller distortion that alternates from ion to ion. So r²SCAN+U could have missed a gap that needs such a distortion, or an order of the orbitals or charges.", "The crystal comes out as a metal with its U, which suits insulators: a U favours moments, and an order of charges or orbitals that would open a gap can be missed."]}, "run_times": {"this_property": ["r²SCAN+U relaxation in a fixed cell, 7 runs (14 atoms, 392 k-points, spin-polarised): from 19 s (1 step) to 48 s (4 steps) on 16 vCPUs (AMD EPYC), summing to 3.9 min."]}}